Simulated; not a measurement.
{"formula": "Sc6CoCu", "space_group": "I4/mmm", "property": "magnetic ground state among collinear orders", "method": {"name": "r²SCAN", "program": "dft", "known_error": "On metals of V to Ni other than oxides and halides in our tests, it told rightly whether a magnet has a net moment or is an antiferromagnet in 82 of 96, made strong magnets' net moments 14% too large on average, and gave moments to 13 of 22 that have no magnetic order. Its competing phases and elements may have used any of our builds. Put on one zero, their energies agreed within 0.13 meV per atom in nine of ten, but about one magnetic run in fifty ended in another state."}, "notes": ["The moments are spins alone, and a site's is that within a sphere whose radius is about 0.4 of its atom's shortest bond.", "A label such as Sc1 counts that element's sites, in the structure's order.", "r²SCAN puts the magnetic metals Cr, Fe and Co too low in energy beside many of their compounds, so one that has been made can seem unstable, most of all where that element is among its competing phases.", "Plain r²SCAN's moments in the antiferromagnetic metals that we tested were about right where the measured ones are large, but 1 to 2 μB too high where those are about 2 μB or less. Plain r²SCAN also gives moments, small or large, to many metals that have no magnetic order."], "caution": "Some of these results are doubtful; see the notes after them.", "structure": {"cell": {"a": 4.56, "c": 16.11}, "sites": [["Sc", "4e", 0, 0, 0.2482], ["Sc", "8g", 0, 0.5, 0.0967], ["Co", "2a", 0, 0, 0], ["Cu", "2b", 0, 0, 0.5]], "relaxed_in": "r²SCAN", "starting_structure": "a calculated one from the Alexandria database"}, "values": {"magnetic_order": "antiferromagnetic", "kind_of_order_is_decided_in_this_method": true, "net_moment_μB_per_formula_unit": 0.0, "site_moments_μB": {"Sc1": [0.57, -0.57], "Sc2": [0.08, -0.08, 0.0], "Co": [1.39, -1.39]}, "list_of_orders": [{"order": "parallel spins", "energy_meV_per_magnetic_atom": 0}, {"order": "the ground state's order (spins opposed in 1/4 of the Sc1–Sc1 pairs at 3.23 Å, none of the Co–Sc1 pairs at 4.01 Å and half of the Sc1–Sc1 pairs at 4.57 Å)", "energy_meV_per_magnetic_atom": 1.1}, {"order": "spins opposed in none of the Sc1–Sc1 pairs at 3.23 Å, all of the Co–Sc1 pairs at 4.01 Å and none of the Sc1–Sc1 pairs at 4.57 Å", "energy_meV_per_magnetic_atom": 40}]}, "ground_state": {"method": "r²SCAN", "program": "dft", "energy_above_hull_meV_per_atom": 59}, "notes_on_the_results": {"notes": ["By their coarse meshes of k-points, the list's energies can be several meV off.", "Spins are opposed in half of the Co–Co pairs at 4.56 Å and in half at 6.45 Å. The spins form (110) layers 3.2 Å apart, two up and two down.", "This is the lowest state found from 11 collinear starts. The list's distances and energies, per Co, are from rougher runs with fewer k-points, on the structure relaxed from parallel spins. With the two compared states relaxed and with the full k-points, this state lies 14.4 meV per Co below parallel spins. The list leaves out further states, from +46 up.", "In its magnetic order, a distortion strains the crystal by up to 0.2% and shifts atoms by up to 0.03 Å, which is averaged out in the structure that is given."]}}